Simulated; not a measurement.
{"formula": "CsGd(SeO4)2", "space_group": "P-3", "property": "relaxed structure and formation energy", "method": {"name": "r²SCAN", "program": "dft", "known_error": "On oxides and halides in our tests, it missed measured formation enthalpies by 0.07 eV per atom and volumes by 1% on average. Its competing phases and elements may have used any of our builds. Put on one zero, their energies agreed within 0.13 meV per atom in nine of ten, but about one magnetic run in fifty ended in another state."}, "notes": ["A learned potential took the relaxation's first steps, and DFT finished it. No distortion of lower symmetry was looked for, except any that an order of spins or orbitals brings, so the crystal may be unstable against one.", "The hull is built from a list of measured and predicted phases of these elements, in the same method. Most of those were relaxed by a learned potential and then loosely by DFT, which in a few left the potential's cell as it was.", "A label such as O1 counts that element's sites, in the structure's order.", "Our list of phases has no other structure of this formula, so none was compared.", "The gap in r²SCAN is typically 20 to 30% too narrow, by our tests.", "r²SCAN can choose the wrong magnetic order, or give one to a crystal that really has none."], "caution": "Some of these results are doubtful; see the notes after them.", "values": {"formation_energy_eV_per_atom": -1.674, "energy_above_hull_meV_per_atom": 0, "cohesive_energy_eV_per_atom": 4.38, "band_gap_eV": 4.91, "gap_is_direct": true, "least_direct_gap_eV": 4.91, "density_g_per_cm3": 4.08, "volume_Å3_per_atom": 19.53, "magnetic_order": "ferromagnetic", "kind_of_order_is_decided_in_this_method": false, "net_moment_μB_per_formula_unit": 7.0, "dimensions_of_bonding": 3, "is_polar": false, "nearest_neighbours_Å": {"Se–O": 1.62, "Gd–O": 2.28, "Cs–O": 3.29}, "neighbours": {"Cs": "12 O (6 at 3.29 and 6 at 3.57 Å)", "Gd": "6 O at 2.28 Å [GdO₆ octahedron, angles 86 to 94°]", "Se": "4 O (1 at 1.62 and 3 at 1.65 Å) [SeO₄ tetrahedron]", "O1": "1 Se at 1.62 Å and 3 Cs at 3.29 Å", "O2": "1 Se at 1.65 Å, 1 Gd at 2.28 Å and 1 Cs at 3.57 Å"}, "lowest_mixture_of_other_formulas": [{"formula": "Gd2(SeO4)3", "space_group": "R-3c", "share_of_atoms": 0.708, "formation_energy_eV_per_atom": -1.682, "structure_is_by_analogy": true}, {"formula": "Cs2SeO4", "space_group": "Pnma", "share_of_atoms": 0.292, "formation_energy_eV_per_atom": -1.561, "structure_is_from": "the Materials Project"}], "energy_above_that_mixture_meV_per_atom": -27}, "structure": {"cell": {"a": 5.493, "c": 8.968}, "sites": [["Cs", "1a", 0, 0, 0], ["Gd", "1b", 0, 0, 0.5], ["Se", "2d", "1/3", "2/3", 0.279], ["O", "2d", "1/3", "2/3", 0.0988], ["O", "6g", 0.0835, 0.3618, 0.3438]], "relaxed_in": "r²SCAN", "before_relaxation": {"source": "a guess, made by putting other elements into another crystal's structure, and relaxing or resizing it with learned potentials", "space_group": "P-3", "cell": {"a": 5.576, "c": 9.21}, "sites": [["Cs", "1a", 0, 0, 0], ["Gd", "1b", 0, 0, 0.5], ["Se", "2d", "1/3", "2/3", 0.2852], ["O", "2d", "1/3", "2/3", 0.1089], ["O", "6g", 0.0961, 0.3606, 0.3487]]}}, "notes_on_the_results": {"notes": ["The lowest orders that were compared lie within 1 meV per magnetic atom of each other, so in this method the crystal would order only below about 10 K, if at all, unless other pairs of spins couple more strongly.", "Through its 6 O, Gd shares corners with 6 Se. Through its 4 O, Se shares corners with 3 Gd. That count leaves out Cs.", "The formation energy is relative to bcc Cs, ferromagnetic hcp Gd, trigonal Se and O₂ molecules.", "The relaxed crystal is itself among the listed phases, one built by analogy with a form of CsYSe₂O₈.", "The magnetic order is undecided, since the lowest states are too close to rank with confidence.", "The band gap is direct, at Γ. Both edges of the gap belong to the majority spin."]}, "run_times": {"relaxation_and_ground_state": ["The learned potential PET-OMat, first guess at the structure, which DFT may not use (12 atoms): 12 s on 4 vCPUs (AMD EPYC).", "r²SCAN single point, 3 runs (12 atoms, spin-polarised): from 6 s (48 k-points) to 14 s (72 k-points, light settings) on 4 vCPUs, summing to 33 s.", "r²SCAN single point, 6 runs (spin-polarised): from 6 s (24 atoms, 36 k-points, light settings) to 18 s (24 atoms, 96 k-points) on 16 vCPUs, summing to 79 s.", "r²SCAN relaxation (12 atoms, 48 k-points, spin-polarised, 6 steps): 22 s on 16 vCPUs (Intel Xeon).", "r²SCAN single point with band energies, 2 runs (12 atoms, 192 k-points, spin-polarised): 9 s (bands at 22 k-points) and 17 s (bands at 52 k-points) on 16 vCPUs.", "Together these used 37 vCPU-minutes."]}}